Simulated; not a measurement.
{"formula": "NiCo2F6", "space_group": "P4_2/mnm", "property": "refractive index and optical absorption", "method": {"name": "r²SCAN+U by independent particles, moved to HSE06's gap, without excitons, local fields, phonons or spin–orbit coupling", "program": "dft", "known_error": "We have no test on magnets, and in our tests on 54 other crystals with direct gaps over 1.2 eV, it missed the refractive index measured below the gap by 3% on average."}, "notes": ["In a magnet one shift for all transitions is crude, and those within an ion's own shell, which colour many such crystals, are missing.", "The onsets share the error of HSE06's gap. In our tests on 44 magnetic insulators of 3d metals, HSE06 missed the measured gap, mostly an edge of absorption, by 0.7 eV on average, and was usually too wide.", "Coordinates of k are in the reciprocal axes of the conventional cell.", "The remaining notes are on the crystal's structure and ground state.", "In our tests on five chlorides and bromides, the gap in r²SCAN with a U was up to 1.5 eV too narrow. We have tested no fluoride, whose gap may be several eV too narrow.", "r²SCAN+U can choose the wrong magnetic order, or give one to a crystal that really has none."], "values": {"refractive_index_at_long_wavelengths": 1.55, "electronic_permittivity": 2.39, "refractive_index_at_589_nm": 1.56, "refractive_index_at_589_nm_by_polarisation": {"across c": 1.55, "along c": 1.57}, "birefringence_at_long_wavelengths": 0.022, "birefringence_at_589_nm": 0.023, "abbe_number": 65, "onset_of_direct_absorption_at_1_per_μm_eV": 5.49, "onset_above_band_gap_eV": 0.38, "onset_of_direct_absorption_at_10_per_μm_eV": 6.49, "direct_absorption_at_589_nm_per_μm": 0, "efficiency_of_an_ideal_solar_cell_0.5_μm_thick_by_direct_absorption_percent": 0.0}, "structure": {"cell": {"a": 4.683, "c": 9.443}, "sites": [["Ni", "2a", 0, 0, 0], ["Co", "4e", 0, 0, 0.3336], ["F", "4f", 0.3018, 0.3018, 0], ["F", "8j", 0.3048, 0.3048, 0.3359]], "relaxed_in": "r²SCAN+U (U = 2.4 eV on Ni and 2.3 eV on Co)", "starting_structure": "a calculated one from the Alexandria database"}, "ground_state": {"method": "r²SCAN+U", "program": "dft", "energy_above_hull_meV_per_atom": 0, "magnetic_order": "antiferromagnetic"}, "notes_on_the_results": {"notes": ["Every transition is moved up by 1.17 eV, which makes the least direct gap 5.13 eV, as in HSE06. The band gap in HSE06 is 5.11 eV, and without phonons nothing is absorbed between the two.", "The transition across r²SCAN+U's least direct gap, at a point near k = (0.15, 0.15, 0.49), is forbidden or nearly so: its Kane energy 2|p|²/m is under 0.01 eV. No transition at that point up to 3.0 eV higher has a mean Kane energy of 1 eV.", "Direct absorption that is under 1 per μm, but can still matter in a thick piece, begins at the least direct gap of 5.13 eV.", "The polarisations' onsets lie close together: their spread, from where one reaches 1 per μm to where all do, is 0.02 eV.", "Up to 12 eV, the mean ε₂, smoothed, has peaks of 1.2 at 8.1 eV, 1.9 at 9.8 eV and 2.0 at 10.5 eV."]}, "run_times": {"this_property": ["HSE06 single point with band energies (18 atoms, 32 k-points, bands at 3 k-points, spin-polarised): 44 s on 16 vCPUs (AMD EPYC).", "r²SCAN+U single point with independent-particle optics, 2 runs (18 atoms, 192 k-points, spin-polarised): 43 s (1 k-point for the optics, 60 empty bands) and 17 min (78 empty bands) on 16 vCPUs (AMD EPYC).", "Together these used 4.9 vCPU-hours."]}}